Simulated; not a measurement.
{"series": "Core levels after adsorption of SiMe3(OH) on the metals, nitrides and oxides that meet in selective deposition", "what_changes": "the surface", "about": "These values are gathered from the members' own records, and the series may have further members that aren't given here. A pair of members is compared in the methods that have both. The methods disagree on it if two put it in opposite orders, each by more than any stated margin, and it's otherwise too close to tell if one is within that margin. Signs are counted likewise. A percentage is null where the mean size is within the margin. Agreement between methods doesn't show that they're right.", "quantities": [{"quantity": "Si 2p3/2 binding energy from the Fermi level, in eV", "methods_and_checks": ["Plane-wave PAW DFT in VASP 6.6.1, as the difference of total energies with and without a core hole, corrected on a surface for the hole's periodic images. Each functional takes the same structure, which r²SCAN+rVV10 in our DFT code relaxed, mostly from a learned potential's proposal. Each element's binding energies are tied to one measured line, so the functionals' agreement on their size shows little, and it's their changes between members that test them. The runs have a frozen core, and on our test molecules r²SCAN's 2p shifts of Al, Si, P and S were on average 6 to 7% larger than all-electron PySCF's, by up to 0.6 eV, and some metals' were off by as large a share or more. A small shift whose initial- and final-state parts nearly cancel can be off by a larger one. A member with unlike atoms of an element gives the sort that its note names. Unless the quantity names an element, that atom can be of another element from one member to the next, as the one that binds comes first. Outside metals each face has its own zero, its vacuum level, so a change of binding energy between faces includes that of their potentials, and spectra wouldn't show it as it stands. Members can differ in their site and coverage, and their own records have the known errors."], "members": [{"member": "bare Cu(111)", "note": "2p3/2 of Si in SiMe3(OH), bonded to O and 3 C; its own record has a doubt; its sort is unchecked against measurements. With a hole in every cell the work function is under 2 eV, so the species probably draws too many electrons.", "r²SCAN": 101.35, "RPBE": 101.33, "PBEsol": 101.19}, {"member": "bare Ru(0001)", "note": "2p3/2 of Si in SiMe3(OH), bonded to O and 3 C; its own record has a doubt; its sort is unchecked against measurements. With a hole in every cell the work function is under 2 eV, so the species probably draws too many electrons.", "r²SCAN": 101.25, "RPBE": 101.2, "PBEsol": 101.06}, {"member": "Ru(0001), with a quarter layer of O in hcp hollows (2×2)", "note": "2p3/2 of Si in SiMe3(OH), bonded to O and 3 C; its own record has a doubt; its sort is unchecked against measurements. With a hole in every cell the work function is under 2 eV, so the species probably draws too many electrons.", "r²SCAN": 101.11, "RPBE": 101.14, "PBEsol": 101.0}, {"member": "bare Mo(110)", "note": "2p3/2 of Si in SiMe3(OH), bonded to O and 3 C; its own record has a doubt; its sort is unchecked against measurements. With a hole in every cell the work function is under 2 eV, so the species probably draws too many electrons.", "r²SCAN": 101.63, "RPBE": 101.59, "PBEsol": 101.49}], "agreement": {"margin": 0.1, "all methods": {"on_each_member's_sign": {"agree": 4, "disagree": 0}, "on_each_pair's_order": {"agree": 4, "disagree": 0, "too_close_to_tell": 2}}, "RPBE against r²SCAN": {"on_each_member's_sign": {"agree": 4, "disagree": 0}, "on_each_pair's_order": {"agree": 4, "disagree": 0, "too_close_to_tell": 2}, "mean_difference": -0.02, "mean_absolute_difference_as_percent_of_the_mean_size": 0.0, "mean_absolute_difference_in_changes_between_members_as_percent_of_their_mean_size": 15.7}, "PBEsol against r²SCAN": {"on_each_member's_sign": {"agree": 4, "disagree": 0}, "on_each_pair's_order": {"agree": 4, "disagree": 0, "too_close_to_tell": 2}, "mean_difference": -0.15, "mean_absolute_difference_as_percent_of_the_mean_size": 0.1, "mean_absolute_difference_in_changes_between_members_as_percent_of_their_mean_size": 15.7}}}, {"quantity": "shift from free SiMe3(OH)'s Si bonded to O and 3 C, in eV", "methods_and_checks": ["Plane-wave PAW DFT in VASP 6.6.1, as the difference of total energies with and without a core hole, corrected on a surface for the hole's periodic images. Each functional takes the same structure, which r²SCAN+rVV10 in our DFT code relaxed, mostly from a learned potential's proposal. Each element's binding energies are tied to one measured line, so the functionals' agreement on their size shows little, and it's their changes between members that test them. The runs have a frozen core, and on our test molecules r²SCAN's 2p shifts of Al, Si, P and S were on average 6 to 7% larger than all-electron PySCF's, by up to 0.6 eV, and some metals' were off by as large a share or more. A small shift whose initial- and final-state parts nearly cancel can be off by a larger one. A member with unlike atoms of an element gives the sort that its note names. Unless the quantity names an element, that atom can be of another element from one member to the next, as the one that binds comes first. Outside metals each face has its own zero, its vacuum level, so a change of binding energy between faces includes that of their potentials, and spectra wouldn't show it as it stands. Members can differ in their site and coverage, and their own records have the known errors."], "members": [{"member": "bare Cu(111)", "note": "2p3/2 of Si in SiMe3(OH), bonded to O and 3 C; counted from free SiMe3(OH)'s Si bonded to O and 3 C; its own record has a doubt; its sort is unchecked against measurements. With a hole in every cell the work function is under 2 eV, so the species probably draws too many electrons.", "r²SCAN": -0.28, "RPBE": -0.45, "PBEsol": -0.35}, {"member": "bare Ru(0001)", "note": "2p3/2 of Si in SiMe3(OH), bonded to O and 3 C; counted from free SiMe3(OH)'s Si bonded to O and 3 C; its own record has a doubt; its sort is unchecked against measurements. With a hole in every cell the work function is under 2 eV, so the species probably draws too many electrons.", "r²SCAN": -0.17, "RPBE": -0.32, "PBEsol": -0.23}, {"member": "Ru(0001), with a quarter layer of O in hcp hollows (2×2)", "note": "2p3/2 of Si in SiMe3(OH), bonded to O and 3 C; counted from free SiMe3(OH)'s Si bonded to O and 3 C; its own record has a doubt; its sort is unchecked against measurements. With a hole in every cell the work function is under 2 eV, so the species probably draws too many electrons.", "r²SCAN": -0.15, "RPBE": -0.23, "PBEsol": -0.15}, {"member": "bare Mo(110)", "note": "2p3/2 of Si in SiMe3(OH), bonded to O and 3 C; counted from free SiMe3(OH)'s Si bonded to O and 3 C; its own record has a doubt; its sort is unchecked against measurements. With a hole in every cell the work function is under 2 eV, so the species probably draws too many electrons.", "r²SCAN": -0.21, "RPBE": -0.35, "PBEsol": -0.23}, {"member": "hydroxylated monoclinic HfO₂(-111), with 2.3 terminal OH and 2.3 bridging OH per nm²", "note": "2p3/2 of Si in SiMe3(OH), bonded to O and 3 C; counted from free SiMe3(OH)'s Si bonded to O and 3 C; its sort is unchecked against measurements", "r²SCAN": -0.28, "HSE06": -0.26, "PBEsol": -0.33}, {"member": "amorphous SiO₂ with 4.1 OH per nm²", "note": "2p3/2 of Si in SiMe3(OH) (which has no bond to the surface), bonded to O and 3 C; counted from free SiMe3(OH)'s Si bonded to O and 3 C; its sort is unchecked against measurements", "r²SCAN": -0.28, "HSE06": -0.29, "PBEsol": -0.34}, {"member": "α-cristobalite SiO₂(101) with 4.9 single silanols per nm²", "note": "2p3/2 of Si in SiMe3(OH) (which has no bond to the surface), bonded to O and 3 C; counted from free SiMe3(OH)'s Si bonded to O and 3 C; its sort is unchecked against measurements", "r²SCAN": 0.15, "HSE06": 0.15, "PBEsol": 0.12}], "agreement": {"margin": 0.1, "all methods": {"on_each_member's_sign": {"agree": 7, "disagree": 0}, "on_each_pair's_order": {"agree": 11, "disagree": 0, "too_close_to_tell": 10}}, "PBEsol against r²SCAN": {"on_each_member's_sign": {"agree": 7, "disagree": 0}, "on_each_pair's_order": {"agree": 11, "disagree": 0, "too_close_to_tell": 10}, "mean_difference": -0.0414, "mean_absolute_difference_as_percent_of_the_mean_size": 19.1, "mean_absolute_difference_in_changes_between_members_as_percent_of_their_mean_size": 19.3}, "RPBE against r²SCAN": {"on_each_member's_sign": {"agree": 4, "disagree": 0}, "on_each_pair's_order": {"agree": 2, "disagree": 0, "too_close_to_tell": 4}, "mean_difference": -0.135, "mean_absolute_difference_as_percent_of_the_mean_size": 66.7, "mean_absolute_difference_in_changes_between_members_as_percent_of_their_mean_size": null}, "HSE06 against r²SCAN": {"on_each_member's_sign": {"agree": 3, "disagree": 0}, "on_each_pair's_order": {"agree": 2, "disagree": 0, "too_close_to_tell": 1}, "mean_difference": 0.00333, "mean_absolute_difference_as_percent_of_the_mean_size": 4.2, "mean_absolute_difference_in_changes_between_members_as_percent_of_their_mean_size": 7.0}}}, {"quantity": "O 1s binding energy from the Fermi level, in eV", "methods_and_checks": ["Plane-wave PAW DFT in VASP 6.6.1, as the difference of total energies with and without a core hole, corrected on a surface for the hole's periodic images. Each functional takes the same structure, which r²SCAN+rVV10 in our DFT code relaxed, mostly from a learned potential's proposal. Each element's binding energies are tied to one measured line, so the functionals' agreement on their size shows little, and it's their changes between members that test them. The runs have a frozen core, and on our test molecules r²SCAN's 2p shifts of Al, Si, P and S were on average 6 to 7% larger than all-electron PySCF's, by up to 0.6 eV, and some metals' were off by as large a share or more. A small shift whose initial- and final-state parts nearly cancel can be off by a larger one. A member with unlike atoms of an element gives the sort that its note names. Unless the quantity names an element, that atom can be of another element from one member to the next, as the one that binds comes first. Outside metals each face has its own zero, its vacuum level, so a change of binding energy between faces includes that of their potentials, and spectra wouldn't show it as it stands. Members can differ in their site and coverage, and their own records have the known errors."], "members": [{"member": "bare Cu(111)", "note": "1s of O in SiMe3(OH), bonded to H and Si, and to Cu of the surface; its sort is unchecked against measurements", "r²SCAN": 532.4, "RPBE": 532.34, "PBEsol": 532.32}, {"member": "bare Ru(0001)", "note": "1s of O in SiMe3(OH), bonded to H and Si, and to Ru of the surface; its sort is unchecked against measurements", "r²SCAN": 532.41, "RPBE": 532.33, "PBEsol": 532.34}, {"member": "Ru(0001), with a quarter layer of O in hcp hollows (2×2)", "note": "1s of O in SiMe3(OH), bonded to H and Si, and to Ru of the surface; its sort is unchecked against measurements", "r²SCAN": 532.36, "RPBE": 532.31, "PBEsol": 532.32}, {"member": "bare Mo(110)", "note": "1s of O in SiMe3(OH), bonded to H and Si, and to Mo of the surface; its sort is unchecked against measurements", "r²SCAN": 532.78, "RPBE": 532.71, "PBEsol": 532.74}], "agreement": {"margin": 0.1, "all methods": {"on_each_member's_sign": {"agree": 4, "disagree": 0}, "on_each_pair's_order": {"agree": 3, "disagree": 0, "too_close_to_tell": 3}}, "RPBE against r²SCAN": {"on_each_member's_sign": {"agree": 4, "disagree": 0}, "on_each_pair's_order": {"agree": 3, "disagree": 0, "too_close_to_tell": 3}, "mean_difference": -0.065, "mean_absolute_difference_as_percent_of_the_mean_size": 0.0, "mean_absolute_difference_in_changes_between_members_as_percent_of_their_mean_size": 7.9}, "PBEsol against r²SCAN": {"on_each_member's_sign": {"agree": 4, "disagree": 0}, "on_each_pair's_order": {"agree": 3, "disagree": 0, "too_close_to_tell": 3}, "mean_difference": -0.0575, "mean_absolute_difference_as_percent_of_the_mean_size": 0.0, "mean_absolute_difference_in_changes_between_members_as_percent_of_their_mean_size": 11.8}}}, {"quantity": "shift from free SiMe3(OH)'s O bonded to H and Si, in eV", "methods_and_checks": ["Plane-wave PAW DFT in VASP 6.6.1, as the difference of total energies with and without a core hole, corrected on a surface for the hole's periodic images. Each functional takes the same structure, which r²SCAN+rVV10 in our DFT code relaxed, mostly from a learned potential's proposal. Each element's binding energies are tied to one measured line, so the functionals' agreement on their size shows little, and it's their changes between members that test them. The runs have a frozen core, and on our test molecules r²SCAN's 2p shifts of Al, Si, P and S were on average 6 to 7% larger than all-electron PySCF's, by up to 0.6 eV, and some metals' were off by as large a share or more. A small shift whose initial- and final-state parts nearly cancel can be off by a larger one. A member with unlike atoms of an element gives the sort that its note names. Unless the quantity names an element, that atom can be of another element from one member to the next, as the one that binds comes first. Outside metals each face has its own zero, its vacuum level, so a change of binding energy between faces includes that of their potentials, and spectra wouldn't show it as it stands. Members can differ in their site and coverage, and their own records have the known errors."], "members": [{"member": "bare Cu(111)", "note": "1s of O in SiMe3(OH), bonded to H and Si, and to Cu of the surface; counted from free SiMe3(OH)'s O bonded to H and Si; its sort is unchecked against measurements", "r²SCAN": -0.88, "RPBE": -1.09, "PBEsol": -0.9}, {"member": "bare Ru(0001)", "note": "1s of O in SiMe3(OH), bonded to H and Si, and to Ru of the surface; counted from free SiMe3(OH)'s O bonded to H and Si; its sort is unchecked against measurements", "r²SCAN": -0.67, "RPBE": -0.83, "PBEsol": -0.63}, {"member": "Ru(0001), with a quarter layer of O in hcp hollows (2×2)", "note": "1s of O in SiMe3(OH), bonded to H and Si, and to Ru of the surface; counted from free SiMe3(OH)'s O bonded to H and Si; its sort is unchecked against measurements", "r²SCAN": -0.57, "RPBE": -0.7, "PBEsol": -0.52}, {"member": "bare Mo(110)", "note": "1s of O in SiMe3(OH), bonded to H and Si, and to Mo of the surface; counted from free SiMe3(OH)'s O bonded to H and Si; its sort is unchecked against measurements", "r²SCAN": -0.72, "RPBE": -0.88, "PBEsol": -0.66}, {"member": "hydroxylated monoclinic HfO₂(-111), with 2.3 terminal OH and 2.3 bridging OH per nm²", "note": "1s of O in SiMe3(OH), bonded to H and Si, and to Hf of the surface; counted from free SiMe3(OH)'s O bonded to H and Si; its sort is unchecked against measurements", "r²SCAN": -0.99, "HSE06": -0.97, "PBEsol": -1.03}, {"member": "amorphous SiO₂ with 4.1 OH per nm²", "note": "1s of O in SiMe3(OH) (which has no bond to the surface), bonded to H and Si; counted from free SiMe3(OH)'s O bonded to H and Si; its sort is unchecked against measurements", "r²SCAN": -0.33, "HSE06": -0.34, "PBEsol": -0.38}, {"member": "α-cristobalite SiO₂(101) with 4.9 single silanols per nm²", "note": "1s of O in SiMe3(OH) (which has no bond to the surface), bonded to H and Si; counted from free SiMe3(OH)'s O bonded to H and Si; its sort is unchecked against measurements", "r²SCAN": -0.07, "HSE06": -0.07, "PBEsol": -0.08}], "agreement": {"margin": 0.1, "all methods": {"on_each_member's_sign": {"agree": 6, "disagree": 0, "too_close_to_tell": 1}, "on_each_pair's_order": {"agree": 19, "disagree": 0, "too_close_to_tell": 2}}, "PBEsol against r²SCAN": {"on_each_member's_sign": {"agree": 6, "disagree": 0, "too_close_to_tell": 1}, "on_each_pair's_order": {"agree": 19, "disagree": 0, "too_close_to_tell": 2}, "mean_difference": 0.00429, "mean_absolute_difference_as_percent_of_the_mean_size": 6.4, "mean_absolute_difference_in_changes_between_members_as_percent_of_their_mean_size": 14.2}, "RPBE against r²SCAN": {"on_each_member's_sign": {"agree": 4, "disagree": 0}, "on_each_pair's_order": {"agree": 4, "disagree": 0, "too_close_to_tell": 2}, "mean_difference": -0.165, "mean_absolute_difference_as_percent_of_the_mean_size": 23.2, "mean_absolute_difference_in_changes_between_members_as_percent_of_their_mean_size": 24.5}, "HSE06 against r²SCAN": {"on_each_member's_sign": {"agree": 2, "disagree": 0, "too_close_to_tell": 1}, "on_each_pair's_order": {"agree": 3, "disagree": 0}, "mean_difference": 0.00333, "mean_absolute_difference_as_percent_of_the_mean_size": 2.2, "mean_absolute_difference_in_changes_between_members_as_percent_of_their_mean_size": 3.3}}}, {"quantity": "C 1s binding energy from the Fermi level, in eV", "methods_and_checks": ["Plane-wave PAW DFT in VASP 6.6.1, as the difference of total energies with and without a core hole, corrected on a surface for the hole's periodic images. Each functional takes the same structure, which r²SCAN+rVV10 in our DFT code relaxed, mostly from a learned potential's proposal. Each element's binding energies are tied to one measured line, so the functionals' agreement on their size shows little, and it's their changes between members that test them. The runs have a frozen core, and on our test molecules r²SCAN's 2p shifts of Al, Si, P and S were on average 6 to 7% larger than all-electron PySCF's, by up to 0.6 eV, and some metals' were off by as large a share or more. A small shift whose initial- and final-state parts nearly cancel can be off by a larger one. A member with unlike atoms of an element gives the sort that its note names. Unless the quantity names an element, that atom can be of another element from one member to the next, as the one that binds comes first. Outside metals each face has its own zero, its vacuum level, so a change of binding energy between faces includes that of their potentials, and spectra wouldn't show it as it stands. Members can differ in their site and coverage, and their own records have the known errors."], "members": [{"member": "bare Cu(111)", "note": "1s of C in SiMe3(OH), bonded to 3 H and Si; its own record has a doubt; its sort is unchecked against measurements. With a hole in every cell the work function is under 2 eV, so the species probably draws too many electrons.", "r²SCAN": 284.25, "RPBE": 284.33, "PBEsol": 284.2}, {"member": "bare Ru(0001)", "note": "1s of C in SiMe3(OH), bonded to 3 H and Si; its sort is unchecked against measurements", "r²SCAN": 284.01, "RPBE": 284.05, "PBEsol": 283.92}, {"member": "Ru(0001), with a quarter layer of O in hcp hollows (2×2)", "note": "1s of C in SiMe3(OH), bonded to 3 H and Si; its own record has a doubt; its sort is unchecked against measurements. With a hole in every cell the work function is under 2 eV, so the species probably draws too many electrons.", "r²SCAN": 284.02, "RPBE": 284.13, "PBEsol": 283.99}, {"member": "bare Mo(110)", "note": "1s of C in SiMe3(OH), bonded to 3 H and Si; its sort is unchecked against measurements", "r²SCAN": 284.38, "RPBE": 284.44, "PBEsol": 284.34}], "agreement": {"margin": 0.1, "all methods": {"on_each_member's_sign": {"agree": 4, "disagree": 0}, "on_each_pair's_order": {"agree": 5, "disagree": 0, "too_close_to_tell": 1}}, "RPBE against r²SCAN": {"on_each_member's_sign": {"agree": 4, "disagree": 0}, "on_each_pair's_order": {"agree": 5, "disagree": 0, "too_close_to_tell": 1}, "mean_difference": 0.0725, "mean_absolute_difference_as_percent_of_the_mean_size": 0.0, "mean_absolute_difference_in_changes_between_members_as_percent_of_their_mean_size": 17.2}, "PBEsol against r²SCAN": {"on_each_member's_sign": {"agree": 4, "disagree": 0}, "on_each_pair's_order": {"agree": 5, "disagree": 0, "too_close_to_tell": 1}, "mean_difference": -0.0525, "mean_absolute_difference_as_percent_of_the_mean_size": 0.0, "mean_absolute_difference_in_changes_between_members_as_percent_of_their_mean_size": 14.2}}}, {"quantity": "shift from free SiMe3(OH)'s C bonded to 3 H and Si, in eV", "methods_and_checks": ["Plane-wave PAW DFT in VASP 6.6.1, as the difference of total energies with and without a core hole, corrected on a surface for the hole's periodic images. Each functional takes the same structure, which r²SCAN+rVV10 in our DFT code relaxed, mostly from a learned potential's proposal. Each element's binding energies are tied to one measured line, so the functionals' agreement on their size shows little, and it's their changes between members that test them. The runs have a frozen core, and on our test molecules r²SCAN's 2p shifts of Al, Si, P and S were on average 6 to 7% larger than all-electron PySCF's, by up to 0.6 eV, and some metals' were off by as large a share or more. A small shift whose initial- and final-state parts nearly cancel can be off by a larger one. A member with unlike atoms of an element gives the sort that its note names. Unless the quantity names an element, that atom can be of another element from one member to the next, as the one that binds comes first. Outside metals each face has its own zero, its vacuum level, so a change of binding energy between faces includes that of their potentials, and spectra wouldn't show it as it stands. Members can differ in their site and coverage, and their own records have the known errors."], "members": [{"member": "bare Cu(111)", "note": "1s of C in SiMe3(OH), bonded to 3 H and Si; counted from free SiMe3(OH)'s C bonded to 3 H and Si (the one at 289.81 eV in r²SCAN, 1.86 Å from its heavy neighbour); its own record has a doubt; its sort is unchecked against measurements. With a hole in every cell the work function is under 2 eV, so the species probably draws too many electrons. Of its like atoms that share a line, only the one with the hole gives the shift. They differ in the gas, so a step to another member can include a change of atom.", "r²SCAN": -0.71, "RPBE": -0.84, "PBEsol": -0.74}, {"member": "bare Ru(0001)", "note": "1s of C in SiMe3(OH), bonded to 3 H and Si; counted from free SiMe3(OH)'s C bonded to 3 H and Si (the one at 289.81 eV in r²SCAN, 1.86 Å from its heavy neighbour); its sort is unchecked against measurements. Of its like atoms that share a line, only the one with the hole gives the shift. They differ in the gas, so a step to another member can include a change of atom.", "r²SCAN": -0.75, "RPBE": -0.86, "PBEsol": -0.77}, {"member": "Ru(0001), with a quarter layer of O in hcp hollows (2×2)", "note": "1s of C in SiMe3(OH), bonded to 3 H and Si; counted from free SiMe3(OH)'s C bonded to 3 H and Si; its own record has a doubt; its sort is unchecked against measurements. With a hole in every cell the work function is under 2 eV, so the species probably draws too many electrons.", "r²SCAN": -0.63, "RPBE": -0.68, "PBEsol": -0.62}, {"member": "bare Mo(110)", "note": "1s of C in SiMe3(OH), bonded to 3 H and Si; counted from free SiMe3(OH)'s C bonded to 3 H and Si; its sort is unchecked against measurements", "r²SCAN": -0.85, "RPBE": -0.95, "PBEsol": -0.83}, {"member": "hydroxylated monoclinic HfO₂(-111), with 2.3 terminal OH and 2.3 bridging OH per nm²", "note": "1s of C in SiMe3(OH), bonded to 3 H and Si; counted from free SiMe3(OH)'s C bonded to 3 H and Si; its sort is unchecked against measurements", "r²SCAN": -0.48, "HSE06": -0.45, "PBEsol": -0.53}, {"member": "amorphous SiO₂ with 4.1 OH per nm²", "note": "1s of C in SiMe3(OH) (which has no bond to the surface), bonded to 3 H and Si; counted from free SiMe3(OH)'s C bonded to 3 H and Si; its sort is unchecked against measurements", "r²SCAN": -0.44, "HSE06": -0.44, "PBEsol": -0.48}, {"member": "α-cristobalite SiO₂(101) with 4.9 single silanols per nm²", "note": "1s of C in SiMe3(OH) (which has no bond to the surface), bonded to 3 H and Si; counted from free SiMe3(OH)'s C bonded to 3 H and Si; its sort is unchecked against measurements", "r²SCAN": 0.1, "HSE06": 0.1, "PBEsol": 0.07}], "agreement": {"margin": 0.1, "all methods": {"on_each_member's_sign": {"agree": 6, "disagree": 0, "too_close_to_tell": 1}, "on_each_pair's_order": {"agree": 15, "disagree": 0, "too_close_to_tell": 6}}, "PBEsol against r²SCAN": {"on_each_member's_sign": {"agree": 6, "disagree": 0, "too_close_to_tell": 1}, "on_each_pair's_order": {"agree": 15, "disagree": 0, "too_close_to_tell": 6}, "mean_difference": -0.02, "mean_absolute_difference_as_percent_of_the_mean_size": 5.1, "mean_absolute_difference_in_changes_between_members_as_percent_of_their_mean_size": 8.6}, "RPBE against r²SCAN": {"on_each_member's_sign": {"agree": 4, "disagree": 0}, "on_each_pair's_order": {"agree": 3, "disagree": 0, "too_close_to_tell": 3}, "mean_difference": -0.0975, "mean_absolute_difference_as_percent_of_the_mean_size": 13.3, "mean_absolute_difference_in_changes_between_members_as_percent_of_their_mean_size": 35.7}, "HSE06 against r²SCAN": {"on_each_member's_sign": {"agree": 2, "disagree": 0, "too_close_to_tell": 1}, "on_each_pair's_order": {"agree": 2, "disagree": 0, "too_close_to_tell": 1}, "mean_difference": 0.01, "mean_absolute_difference_as_percent_of_the_mean_size": 2.9, "mean_absolute_difference_in_changes_between_members_as_percent_of_their_mean_size": 5.2}}}, {"quantity": "shift from the substrate's own line, of a surface atom that the species has changed, in eV", "methods_and_checks": ["Plane-wave PAW DFT in VASP 6.6.1, as the difference of total energies with and without a core hole, corrected on a surface for the hole's periodic images. Each functional takes the same structure, which r²SCAN+rVV10 in our DFT code relaxed, mostly from a learned potential's proposal. Each element's binding energies are tied to one measured line, so the functionals' agreement on their size shows little, and it's their changes between members that test them. The runs have a frozen core, and on our test molecules r²SCAN's 2p shifts of Al, Si, P and S were on average 6 to 7% larger than all-electron PySCF's, by up to 0.6 eV, and some metals' were off by as large a share or more. A small shift whose initial- and final-state parts nearly cancel can be off by a larger one. A member with unlike atoms of an element gives the sort that its note names. Unless the quantity names an element, that atom can be of another element from one member to the next, as the one that binds comes first. Outside metals each face has its own zero, its vacuum level, so a change of binding energy between faces includes that of their potentials, and spectra wouldn't show it as it stands. Members can differ in their site and coverage, and their own records have the known errors."], "members": [{"member": "bare Cu(111)", "note": "2p3/2 of surface Cu bonded to 9 Cu, and to O of the species; its sort is unchecked against measurements", "r²SCAN": -0.38, "RPBE": -0.39, "PBEsol": -0.39}, {"member": "bare Ru(0001)", "note": "3d5/2 of surface Ru bonded to 9 Ru, and to O of the species; its sort is unchecked against measurements", "r²SCAN": -0.16, "RPBE": -0.17, "PBEsol": -0.13}, {"member": "Ru(0001), with a quarter layer of O in hcp hollows (2×2)", "note": "3d5/2 of surface Ru bonded to 9 Ru, and to O of the species; its sort is unchecked against measurements", "r²SCAN": -0.3, "RPBE": -0.28, "PBEsol": -0.24}, {"member": "bare Mo(110)", "note": "3d5/2 of surface Mo bonded to 10 Mo, and to O of the species; its sort is unchecked against measurements", "r²SCAN": 0.03, "RPBE": -0.01, "PBEsol": 0.01}, {"member": "hydroxylated monoclinic HfO₂(-111), with 2.3 terminal OH and 2.3 bridging OH per nm²", "note": "4f7/2 of surface Hf bonded to 6 O, and to O of the species; its sort is unchecked against measurements", "r²SCAN": 0.19, "HSE06": 0.21, "PBEsol": 0.18}], "agreement": {"margin": 0.1, "all methods": {"on_each_member's_sign": {"agree": 4, "disagree": 0, "too_close_to_tell": 1}, "on_each_pair's_order": {"agree": 9, "disagree": 0, "too_close_to_tell": 1}}, "PBEsol against r²SCAN": {"on_each_member's_sign": {"agree": 4, "disagree": 0, "too_close_to_tell": 1}, "on_each_pair's_order": {"agree": 9, "disagree": 0, "too_close_to_tell": 1}, "mean_difference": 0.01, "mean_absolute_difference_as_percent_of_the_mean_size": 12.3, "mean_absolute_difference_in_changes_between_members_as_percent_of_their_mean_size": 13.6}, "RPBE against r²SCAN": {"on_each_member's_sign": {"agree": 3, "disagree": 0, "too_close_to_tell": 1}, "on_each_pair's_order": {"agree": 5, "disagree": 0, "too_close_to_tell": 1}, "mean_difference": -0.01, "mean_absolute_difference_as_percent_of_the_mean_size": 9.2, "mean_absolute_difference_in_changes_between_members_as_percent_of_their_mean_size": 13.1}}}, {"quantity": "Si 2p3/2 binding energy from the clean face's vacuum level, in eV", "methods_and_checks": ["Plane-wave PAW DFT in VASP 6.6.1, as the difference of total energies with and without a core hole, corrected on a surface for the hole's periodic images. Each functional takes the same structure, which r²SCAN+rVV10 in our DFT code relaxed, mostly from a learned potential's proposal. Each element's binding energies are tied to one measured line, so the functionals' agreement on their size shows little, and it's their changes between members that test them. The runs have a frozen core, and on our test molecules r²SCAN's 2p shifts of Al, Si, P and S were on average 6 to 7% larger than all-electron PySCF's, by up to 0.6 eV, and some metals' were off by as large a share or more. A small shift whose initial- and final-state parts nearly cancel can be off by a larger one. A member with unlike atoms of an element gives the sort that its note names. Unless the quantity names an element, that atom can be of another element from one member to the next, as the one that binds comes first. Outside metals each face has its own zero, its vacuum level, so a change of binding energy between faces includes that of their potentials, and spectra wouldn't show it as it stands. Members can differ in their site and coverage, and their own records have the known errors."], "members": [{"member": "hydroxylated monoclinic HfO₂(-111), with 2.3 terminal OH and 2.3 bridging OH per nm²", "note": "2p3/2 of Si in SiMe3(OH), bonded to O and 3 C; its sort is unchecked against measurements", "r²SCAN": 106.2, "HSE06": 106.24, "PBEsol": 106.13}, {"member": "amorphous SiO₂ with 4.1 OH per nm²", "note": "2p3/2 of Si in SiMe3(OH) (which has no bond to the surface), bonded to O and 3 C; its sort is unchecked against measurements", "r²SCAN": 106.19, "HSE06": 106.21, "PBEsol": 106.12}, {"member": "α-cristobalite SiO₂(101) with 4.9 single silanols per nm²", "note": "2p3/2 of Si in SiMe3(OH) (which has no bond to the surface), bonded to O and 3 C; its sort is unchecked against measurements", "r²SCAN": 106.62, "HSE06": 106.65, "PBEsol": 106.58}], "agreement": {"margin": 0.1, "all methods": {"on_each_member's_sign": {"agree": 3, "disagree": 0}, "on_each_pair's_order": {"agree": 2, "disagree": 0, "too_close_to_tell": 1}}, "HSE06 against r²SCAN": {"on_each_member's_sign": {"agree": 3, "disagree": 0}, "on_each_pair's_order": {"agree": 2, "disagree": 0, "too_close_to_tell": 1}, "mean_difference": 0.03, "mean_absolute_difference_as_percent_of_the_mean_size": 0.0, "mean_absolute_difference_in_changes_between_members_as_percent_of_their_mean_size": 4.7}, "PBEsol against r²SCAN": {"on_each_member's_sign": {"agree": 3, "disagree": 0}, "on_each_pair's_order": {"agree": 2, "disagree": 0, "too_close_to_tell": 1}, "mean_difference": -0.06, "mean_absolute_difference_as_percent_of_the_mean_size": 0.1, "mean_absolute_difference_in_changes_between_members_as_percent_of_their_mean_size": 7.0}}}, {"quantity": "O 1s binding energy from the clean face's vacuum level, in eV", "methods_and_checks": ["Plane-wave PAW DFT in VASP 6.6.1, as the difference of total energies with and without a core hole, corrected on a surface for the hole's periodic images. Each functional takes the same structure, which r²SCAN+rVV10 in our DFT code relaxed, mostly from a learned potential's proposal. Each element's binding energies are tied to one measured line, so the functionals' agreement on their size shows little, and it's their changes between members that test them. The runs have a frozen core, and on our test molecules r²SCAN's 2p shifts of Al, Si, P and S were on average 6 to 7% larger than all-electron PySCF's, by up to 0.6 eV, and some metals' were off by as large a share or more. A small shift whose initial- and final-state parts nearly cancel can be off by a larger one. A member with unlike atoms of an element gives the sort that its note names. Unless the quantity names an element, that atom can be of another element from one member to the next, as the one that binds comes first. Outside metals each face has its own zero, its vacuum level, so a change of binding energy between faces includes that of their potentials, and spectra wouldn't show it as it stands. Members can differ in their site and coverage, and their own records have the known errors."], "members": [{"member": "hydroxylated monoclinic HfO₂(-111), with 2.3 terminal OH and 2.3 bridging OH per nm²", "note": "1s of O in SiMe3(OH), bonded to H and Si, and to Hf of the surface; its sort is unchecked against measurements", "r²SCAN": 537.14, "HSE06": 537.12, "PBEsol": 537.11}, {"member": "amorphous SiO₂ with 4.1 OH per nm²", "note": "1s of O in SiMe3(OH) (which has no bond to the surface), bonded to H and Si; its sort is unchecked against measurements", "r²SCAN": 537.8, "HSE06": 537.75, "PBEsol": 537.76}, {"member": "α-cristobalite SiO₂(101) with 4.9 single silanols per nm²", "note": "1s of O in SiMe3(OH) (which has no bond to the surface), bonded to H and Si; its sort is unchecked against measurements", "r²SCAN": 538.06, "HSE06": 538.02, "PBEsol": 538.06}], "agreement": {"margin": 0.1, "all methods": {"on_each_member's_sign": {"agree": 3, "disagree": 0}, "on_each_pair's_order": {"agree": 3, "disagree": 0}}, "HSE06 against r²SCAN": {"on_each_member's_sign": {"agree": 3, "disagree": 0}, "on_each_pair's_order": {"agree": 3, "disagree": 0}, "mean_difference": -0.0367, "mean_absolute_difference_as_percent_of_the_mean_size": 0.0, "mean_absolute_difference_in_changes_between_members_as_percent_of_their_mean_size": 3.3}, "PBEsol against r²SCAN": {"on_each_member's_sign": {"agree": 3, "disagree": 0}, "on_each_pair's_order": {"agree": 3, "disagree": 0}, "mean_difference": -0.0233, "mean_absolute_difference_as_percent_of_the_mean_size": 0.0, "mean_absolute_difference_in_changes_between_members_as_percent_of_their_mean_size": 4.3}}}, {"quantity": "C 1s binding energy from the clean face's vacuum level, in eV", "methods_and_checks": ["Plane-wave PAW DFT in VASP 6.6.1, as the difference of total energies with and without a core hole, corrected on a surface for the hole's periodic images. Each functional takes the same structure, which r²SCAN+rVV10 in our DFT code relaxed, mostly from a learned potential's proposal. Each element's binding energies are tied to one measured line, so the functionals' agreement on their size shows little, and it's their changes between members that test them. The runs have a frozen core, and on our test molecules r²SCAN's 2p shifts of Al, Si, P and S were on average 6 to 7% larger than all-electron PySCF's, by up to 0.6 eV, and some metals' were off by as large a share or more. A small shift whose initial- and final-state parts nearly cancel can be off by a larger one. A member with unlike atoms of an element gives the sort that its note names. Unless the quantity names an element, that atom can be of another element from one member to the next, as the one that binds comes first. Outside metals each face has its own zero, its vacuum level, so a change of binding energy between faces includes that of their potentials, and spectra wouldn't show it as it stands. Members can differ in their site and coverage, and their own records have the known errors."], "members": [{"member": "hydroxylated monoclinic HfO₂(-111), with 2.3 terminal OH and 2.3 bridging OH per nm²", "note": "1s of C in SiMe3(OH), bonded to 3 H and Si; its sort is unchecked against measurements", "r²SCAN": 289.38, "HSE06": 289.43, "PBEsol": 289.39}, {"member": "amorphous SiO₂ with 4.1 OH per nm²", "note": "1s of C in SiMe3(OH) (which has no bond to the surface), bonded to 3 H and Si; its sort is unchecked against measurements", "r²SCAN": 289.42, "HSE06": 289.45, "PBEsol": 289.43}, {"member": "α-cristobalite SiO₂(101) with 4.9 single silanols per nm²", "note": "1s of C in SiMe3(OH) (which has no bond to the surface), bonded to 3 H and Si; its sort is unchecked against measurements", "r²SCAN": 289.96, "HSE06": 289.99, "PBEsol": 289.99}], "agreement": {"margin": 0.1, "all methods": {"on_each_member's_sign": {"agree": 3, "disagree": 0}, "on_each_pair's_order": {"agree": 2, "disagree": 0, "too_close_to_tell": 1}}, "HSE06 against r²SCAN": {"on_each_member's_sign": {"agree": 3, "disagree": 0}, "on_each_pair's_order": {"agree": 2, "disagree": 0, "too_close_to_tell": 1}, "mean_difference": 0.0367, "mean_absolute_difference_as_percent_of_the_mean_size": 0.0, "mean_absolute_difference_in_changes_between_members_as_percent_of_their_mean_size": 3.4}, "PBEsol against r²SCAN": {"on_each_member's_sign": {"agree": 3, "disagree": 0}, "on_each_pair's_order": {"agree": 2, "disagree": 0, "too_close_to_tell": 1}, "mean_difference": 0.0167, "mean_absolute_difference_as_percent_of_the_mean_size": 0.0, "mean_absolute_difference_in_changes_between_members_as_percent_of_their_mean_size": 3.4}}}]}